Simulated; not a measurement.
{"formula": "Ag2SnF6", "space_group": "P4_2/mnm", "property": "Bader charges", "method": {"name": "r²SCAN, with Bader's analysis of the density", "program": "our DFT code", "known_error": "In our tests on over 100 crystals, our DFT code's and VASP's mean charges of an element differed by 0.01 e in the median, and by about 0.3 e at most, in perchlorates, where our DFT code's match a calculation with all the electrons."}, "notes": ["A Bader charge is not an oxidation state: in a salt it's usually smaller, and in an alloy it also counts how the atoms share the space.", "Our own script averages the atoms' charges, and gives any maximum of the density on a bond between two like atoms of a non-metal or metalloid to those atoms.", "The values leave out spin–orbit coupling.", "The remaining notes are on the crystal's structure and ground state.", "r²SCAN puts Cu's and Ag's filled d levels too high, so such a compound's gap is typically 1 to 2 eV too narrow, and can close."], "values": {"mean_charges_e": {"Ag": 0.83, "Sn": 2.82, "F": -0.75}, "mean_basin_volumes_Å3": {"Ag": 20.8, "Sn": 9.4, "F": 15.8}}, "structure": {"cell": {"a": 5.289, "c": 10.532}, "sites": [["Ag", "4e", 0, 0, 0.3382], ["Sn", "2a", 0, 0, 0], ["F", "4f", 0.2639, 0.2639, 0], ["F", "8j", 0.3186, 0.3186, 0.3628]], "relaxed_in": "r²SCAN", "starting_structure": "a calculated one from the Alexandria database"}, "ground_state": {"method": "r²SCAN", "program": "our DFT code", "energy_above_hull_meV_per_atom": 9, "magnetic_order": "none"}, "notes_on_the_results": {"notes": ["The remaining notes are on the crystal's structure and ground state.", "The crystal lies 9 meV per atom above another structure of this formula, one from our own calculations in space group C2/m."]}, "run_times": {"this_property": ["Our DFT code, r²SCAN single point with Bader charges (18 atoms, 128 k-points): 30 s on 4 vCPUs (AMD EPYC)."]}}